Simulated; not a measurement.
{"formula": "Ba2InGe", "space_group": "Amm2", "property": "plasma frequency and Fermi velocity", "method": {"name": "r²SCAN", "program": "The DFT code and BoltzTraP2 26.3.1", "known_error": "In our tests on 28 metals, its plasma frequencies missed the measured ones by 13% in the median and were mostly too high, most of all in the magnets Fe and FeSn, at 1.7 and 2.6 times the measured."}, "notes": ["BoltzTraP2 interpolated the bands from 606 irreducible k-points. The sums over the Fermi surface are at 300 K, without spin–orbit coupling. The plasma frequency is Drude's, unscreened. All electrons are taken to have one mean free path λ, which isn't calculated. Correlations that make electrons heavier are left out.", "These are the figures of the magnetic order that is given, and can change much with that order."], "caution": "The crystal's structure or ground state is in some doubt; see the notes after the results.", "structure": {"cell": {"a": 4.577, "b": 5.127, "c": 12.727}, "sites": [["Ba", "2a", 0, 0, 0], ["Ba", "2b", 0.5, 0, 0.2778], ["In", "2a", 0, 0, 0.6997], ["Ge", "2b", 0.5, 0, 0.5682]], "relaxed_in": "r²SCAN", "starting_structure": "a guess, made by putting other elements into a known structure and scaling its cell"}, "values": {"plasma_frequency_eV": 1.79, "rms_fermi_velocity_1e5_m_per_s": 3.23, "resistivity_times_mean_free_path_1e-16_ohm_m2": 55.3, "lowest_plasma_frequency_eV": 0.76, "highest_plasma_frequency_eV": 2.33, "resistivity_times_mean_free_path_along_best_axis_1e-16_ohm_m2": 35.1, "resistivity_times_mean_free_path_along_worst_axis_1e-16_ohm_m2": 190, "spin_polarisation_of_current_percent": 7}, "ground_state": {"method": "r²SCAN", "program": "dft", "energy_above_hull_meV_per_atom": 28, "magnetic_order": "ferromagnetic", "kind_of_order_is_decided_in_this_method": false}, "notes_on_the_results": {"notes": ["The plasma frequency is 2.33 eV along b, 1.91 along a and 0.76 along c, with a root mean square of 1.79.", "The resistivity times λ is 35.1 × 10⁻¹⁶ Ω m² along b, 48.8 along a and 190 along c, with a harmonic mean of 55.3.", "The mean plasma frequency is 1.31 eV for the majority spin and 1.22 eV for the minority spin, which add in squares. In these sums the two spins have 0.13 and 0.31 states per eV and atom, with root-mean-square velocities of 4.37 and 2.62 × 10⁵ m/s. With one relaxation time, the current's spin polarisation is 7%, in favour of the majority spin.", "The remaining notes are on the crystal's structure and ground state.", "Another structure of this formula, one from Alexandria in space group P2_1/m, lies 6 meV per atom below the crystal.", "The magnetic order is undecided, since no order with opposed spins was tried. DFT often gives a metal weak moments that the real one lacks, so this one's may not be real."]}, "run_times": {"this_property": ["r²SCAN single point with band energies, 5 runs (4 atoms, 1,408 k-points, spin-polarised): from 20 s (bands at 234 k-points) to 33 s (bands at 320 k-points) on 16 vCPUs (AMD EPYC), summing to 2.3 min.", "BoltzTraP2, band interpolation and Boltzmann transport, 3 runs (4 atoms, 6 bands): from 3 s (99 irreducible k-points) to 5 s (606 irreducible k-points) on 4 vCPUs (AMD EPYC), summing to 12 s.", "Together these used 38 vCPU-minutes."]}}